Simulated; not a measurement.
{"formula": "AgBi(SO4)2", "space_group": "R-3", "property": "orbital make-up of the electronic states", "method": {"name": "r²SCAN, with Löwdin's projections of the states", "program": "our DFT code", "known_error": "In our tests on 61 crystals, our DFT code and VASP agreed within 0.05 eV on a centre and 1 point on a share nine times in ten, but another choice of orbitals often changes a share by 10 to 60% of itself, and typically moves a centre by 0.1 eV, or by 0.3 for an early metal's d and 0.7 for a metal's p."}, "notes": ["Our DFT code projects the states on free atoms' orbitals, made orthogonal by Löwdin's method, and our own script averages over energy, so counts and shares are approximate.", "A shell's centre is the mean energy of the middle 80% of its filled states, over all its element's atoms, and its marks are the means around their 10% and 90% points. Its count includes its share of the bonds, so a formally empty shell has one too.", "What a shell has below the lowest energy that is counted, as in the 2s bands of N, O and F, is left out, so its count can be short.", "Energies are from the valence-band top, and states are counted down to −12 eV, or −17 for Bi 6s. A shell may have gaps between its marks, so its centre is a mean and needn't be a level. Weight in a distant band can pull a mark far out, and the centre too.", "The shares of the highest filled and the lowest empty state are means over any states that are degenerate with them. Those within 0.3 eV can differ, since a flatter band nearby can outweigh that state.", "These states are calculated without spin–orbit coupling, which would split Bi 6p.", "The remaining notes are on the crystal's structure and ground state.", "r²SCAN puts Cu's and Ag's filled d levels too high, so such a compound's gap is typically 0.8 to 1.5 eV too narrow, and can close.", "With spin–orbit coupling a gap in r²SCAN is usually too narrow, so it needn't be nearer the real one than the gap without."], "caution": "Some of these results are doubtful; see the notes after them.", "values": {"filled_shells": {"Ag 4d": {"electrons_per_atom": 10.0, "centre_eV": -0.65, "lower_mark_eV": -1.8, "upper_mark_eV": -0.2}, "Bi 6s": {"electrons_per_atom": 1.9, "centre_eV": -8.57, "lower_mark_eV": -11.4, "upper_mark_eV": -1.5}, "Bi 6p": {"electrons_per_atom": 1.1, "centre_eV": -5.62, "lower_mark_eV": -9.3, "upper_mark_eV": -2.1}, "S 3p": {"electrons_per_atom": 1.2, "centre_eV": -6.54, "lower_mark_eV": -7.6, "upper_mark_eV": -4.2}, "O 2p": {"electrons_per_atom": 4.9, "centre_eV": -3.41, "lower_mark_eV": -7.5, "upper_mark_eV": -0.8}}, "shares_within_0.3_eV_of_the_valence_band_top_percent": {"Ag 4d": 52, "O 2p": 45, "Bi 6s": 2, "the rest": 1}, "shares_within_0.3_eV_of_the_conduction_band_bottom_percent": {"Bi 6p": 34, "O 2p": 8, "S 3p": 1, "the rest": 57}, "shares_of_the_highest_filled_state_percent": {"O 2p": 57, "Ag 4d": 38, "Bi 6s": 3, "the rest": 1}, "shares_of_the_lowest_empty_state_percent": {"Bi 6p": 34, "O 2p": 6, "the rest": 59}}, "structure": {"cell": {"a": 5.037, "c": 21.271}, "sites": [["Ag", "3a", 0, 0, 0], ["Bi", "3b", 0, 0, 0.5], ["S", "6c", 0, 0, 0.2568], ["O", "6c", 0, 0, 0.3247], ["O", "18f", 0.0277, 0.2907, 0.7684]], "relaxed_in": "r²SCAN", "starting_structure": "a calculated one from the Alexandria database"}, "ground_state": {"method": "r²SCAN", "program": "our DFT code", "energy_above_hull_meV_per_atom": 32, "magnetic_order": "none"}, "notes_on_the_results": {"notes": ["The rest of the states lies in shells that aren't named, such as most elements' outer s, or in no orbital, as between the atoms. At the conduction-band bottom it is so large that the named shells are a poor description. Most metals' empty p shells aren't projected on, so their neighbours' counts and shares take in part of that weight."]}, "run_times": {"this_property": ["Our DFT code, r²SCAN single point with density of states (12 atoms, 6×6×6 k-mesh, 13×13×13 k-mesh for the density of states): 24 s on 16 vCPUs (AMD EPYC)."]}}